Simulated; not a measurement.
{"formula": "C12H12GdNaO12", "space_group": "C222_1", "property": "dielectric response", "method": {"name": "r²SCAN+rVV10 finite displacements for the vibrations and the Born charges, by forces and Berry phases, and HSE06 perturbation theory for the electronic permittivity, at 0 K, in its magnetic order", "program": "dft", "known_error": "In our tests of this method on magnetic insulators in which HSE06 gave a value, most of them with a U, the electronic permittivity was typically 5% from the measured one (12 crystals, whose mean errors reached 10%), and the static one typically 7% (15, many measured at room temperature, whose mean errors reached 21%), but no tested crystal was molecular or hydrogen-bonded or was made of layers or chains."}, "notes": ["Perturbation theory here doesn't take r²SCAN with spin, so the electronic permittivity is HSE06's, on the same structure.", "The indices and the reflectance, at normal incidence, hold well below the gap and above the vibrations, and the polarisability is by Clausius and Mossotti's relation. A single permittivity is a mean over directions, and the single index and the reflectance follow from the mean electronic permittivity. The principal indices are listed lowest first, and the birefringence is their spread.", "Tensors have x along a and y in the plane of a and b, and a Born tensor is that of the atom at its site's listed position, with a row for each direction of the field. An element's sites are numbered in the structure's order.", "The listed frequencies are harmonic, at Γ and transverse, with each degenerate set given once, and a negative one is imaginary. Stability away from Γ wasn't calculated.", "The remaining notes are on the crystal's structure and ground state.", "The gap in r²SCAN+rVV10 is typically 20 to 30% too narrow, by our tests.", "r²SCAN+rVV10 can choose the wrong magnetic order, or give one to a crystal that really has none."], "caution": "Some of these results are doubtful; see the notes after them.", "values": {"static_permittivity": null, "electronic_permittivity": 2.53, "ionic_permittivity": null, "refractive_index": 1.59, "principal_refractive_indices": [1.513, 1.561, 1.695], "birefringence": 0.182, "reflectance_below_the_gap": 0.052, "electronic_polarisability_Å3_per_formula_unit": 31.1, "static_permittivity_tensor": null, "electronic_permittivity_tensor": [[2.44, 0, 0], [0, 2.87, 0], [0, 0, 2.29]], "born_charges_e": [{"site": "Na", "mean": 1.22, "tensor": [[1.33, 0, 0], [0, 1.32, 0], [0.04, 0, 1.01]]}, {"site": "Gd", "mean": 4.03, "tensor": [[3.47, 0, -0.04], [0, 4.43, 0], [-0.18, 0, 4.2]]}, {"site": "H1", "mean": 0.47, "tensor": [[0.68, -0.04, 0.18], [-0.07, 0.37, -0.05], [0.12, -0.03, 0.37]]}, {"site": "H2", "mean": 0.86, "tensor": [[0.28, 0, 0.04], [0.3, 1.81, -0.73], [-0.05, -0.51, 0.48]]}, {"site": "H3", "mean": 0.55, "tensor": [[0.91, -0.05, -0.23], [-0.08, 0.36, 0.04], [-0.2, 0.02, 0.39]]}, {"site": "H4", "mean": 0.09, "tensor": [[0.14, -0.06, -0.05], [-0.08, 0.05, -0.06], [-0.06, 0.03, 0.07]]}, {"site": "H5", "mean": 0.13, "tensor": [[0.08, 0.05, -0.01], [0.05, 0.12, 0.01], [-0.01, 0, 0.2]]}, {"site": "H6", "mean": 0.09, "tensor": [[0.02, 0.07, 0.02], [0.07, 0.09, 0.01], [0.01, 0, 0.17]]}, {"site": "C1", "mean": 1.87, "tensor": [[2.27, 0, 0.46], [0, 2.88, 0], [0.66, 0, 0.45]]}, {"site": "C2", "mean": -0.29, "tensor": [[0, 0, -0.03], [0, -0.87, 0], [-0.03, 0, 0]]}, {"site": "C3", "mean": -0.35, "tensor": [[0.02, 0, 0], [0, -0.99, 0], [0.01, 0, -0.07]]}, {"site": "C4", "mean": 1.83, "tensor": [[1.85, 0, -0.01], [0, 3.31, 0], [0.03, 0, 0.33]]}, {"site": "C5", "mean": 0.44, "tensor": [[0.29, 0.07, 0.13], [0.28, 0.6, 0.94], [0.07, 0.76, 0.42]]}, {"site": "C6", "mean": 1.87, "tensor": [[1.06, -1.05, -0.92], [-0.72, 1.9, 0.61], [-0.93, 0.16, 2.65]]}, {"site": "C7", "mean": -0.05, "tensor": [[0.02, -0.31, 0.02], [0.01, -0.08, 0.04], [0, -0.03, -0.11]]}, {"site": "C8", "mean": -0.05, "tensor": [[-0.01, -0.28, -0.01], [0.07, -0.02, 0], [0.01, 0.02, -0.13]]}, {"site": "O1", "mean": -0.97, "tensor": [[-1.31, -0.01, 0.03], [0, -0.85, 0.08], [0.03, 0.07, -0.74]]}, {"site": "O2", "mean": -1.51, "tensor": [[-0.98, 0.3, 0.62], [0.29, -1.14, -0.62], [0.54, -0.25, -2.42]]}, {"site": "O3", "mean": -1.4, "tensor": [[-0.57, 0.03, -0.04], [-0.2, -2.04, -0.04], [0.11, -0.1, -1.58]]}, {"site": "O4", "mean": -1.56, "tensor": [[-1.88, 0.61, -0.23], [0.48, -1.99, 0.4], [-0.31, 0.36, -0.81]]}, {"site": "O5", "mean": -1.45, "tensor": [[-1.43, 0.42, -0.03], [0.39, -2.34, 0.02], [0.02, -0.01, -0.57]]}, {"site": "O6", "mean": -1.67, "tensor": [[-1.78, 1.03, 0.51], [0.86, -1.87, -0.54], [0.63, -0.73, -1.36]]}], "infrared_active_frequencies_cm-1": [-60, 48, 48, 57, 59, 67, 69, 73, 78, 79, 84, 94, 97, 107, 109, 115, 115, 120, 124, 126, 132, 138, 144, 153, 159, 168, 169, 170, 180, 180, 189, 193, 196, 203, 209, 211, 217, 237, 243, 250, 250, 256, 260, 264, 268, 278, 283, 286, 303, 310, 322, 322, 353, 353, 353, 371, 383, 398, 426, 427, 430, 439, 440, 457, 468, 485, 513, 517, 522, 533, 543, 545, 553, 566, 569, 576, 578, 624, 632, 634, 648, 650, 697, 699, 701, 725, 737, 749, 750, 754, 785, 797, 799, 821, 822, 829, 833, 878, 887, 895, 924, 925, 969, 974, 978, 985, 989, 992, 998, 1029, 1039, 1078, 1079, 1089, 1126, 1127, 1153, 1173, 1206, 1253, 1254, 1265, 1317, 1317, 1324, 1326, 1366, 1368, 1374, 1405, 1410, 1411, 1414, 1418, 1445, 1455, 1497, 1500, 1503, 1505, 1512, 1531, 1533, 1545, 1593, 1602, 1610, 1611, 1613, 1616, 1642, 1683, 1688, 2855, 2855, 2912, 3050, 3062, 3063, 3184, 3184, 3185, 3200, 3201, 3203, 3588, 3588, 3608, 3698, 3709, 3709], "permittivity_that_each_adds": null, "other_optical_frequencies_cm-1": [50, 81, 91, 107, 129, 137, 147, 161, 170, 188, 203, 250, 255, 340, 369, 377, 397, 429, 482, 525, 535, 547, 626, 692, 740, 781, 818, 844, 881, 971, 984, 998, 1027, 1038, 1087, 1155, 1172, 1213, 1267, 1363, 1392, 1444, 1470, 1503, 1529, 1601, 1644, 1687, 2958, 3049, 3185, 3204, 3607, 3697], "highest_polar_longitudinal_frequency_cm-1": 3723}, "structure": {"cell": {"a": 6.807, "b": 30.394, "c": 7.455}, "sites": [["Na", "4b", 0, 0.1405, 0.25], ["Gd", "4b", 0, 0.6949, 0.25], ["H", "8c", 0.1192, 0.104, 0.5963], ["H", "8c", 0.1121, 0.3488, 0.3784], ["H", "8c", 0.1083, 0.0992, 0.9116], ["H", "8c", 0.2225, 0.2899, 0.2281], ["H", "8c", 0.1858, 0.0502, 0.2387], ["H", "8c", 0.1858, 0.0316, 0.7648], ["C", "4b", 0, 0.4144, 0.25], ["C", "4b", 0, 0.4634, 0.25], ["C", "4b", 0, 0.5548, 0.25], ["C", "4b", 0, 0.6036, 0.25], ["C", "8c", 0.0915, 0.2857, 0.3114], ["C", "8c", 0.106, 0.2425, 0.4129], ["C", "8c", 0.1773, 0.4865, 0.2581], ["C", "8c", 0.1778, 0.468, 0.7434], ["O", "8c", 0.0093, 0.1009, 0.5149], ["O", "8c", 0.0403, 0.2416, 0.5693], ["O", "8c", 0.0789, 0.3202, 0.4394], ["O", "8c", 0.1596, 0.3942, 0.2816], ["O", "8c", 0.1616, 0.3755, 0.7506], ["O", "8c", 0.1795, 0.2098, 0.3331]], "relaxed_in": "r²SCAN+rVV10", "starting_structure": "a measured one from the Crystallography Open Database"}, "ground_state": {"method": "r²SCAN+rVV10", "program": "dft", "energy_above_hull_meV_per_atom": 136, "magnetic_order": "ferromagnetic", "kind_of_order_is_decided_in_this_method": false}, "notes_on_the_results": {"notes": ["Light that passes straight through the layers has indices of 1.513 and 1.561, which differ by 0.048.", "The static permittivity is too unsure to count as a result. A polar vibration, at 60i cm⁻¹, is too near zero to tell whether the crystal would distort, since for such a vibration a real frequency under 60 cm⁻¹ can't be told from an imaginary one. From the electrons and the real vibrations alone, the static permittivity would be 4.09 along a, 5.01 along b and 4.23 along c, with a mean of 4.44.", "The lowest optical vibration's kinetic energy is 76% C and 22% H, and the highest one's 93% H.", "By site, the lowest vibration's kinetic energy is 38% C7, 38% C8, 11% H6 and 11% H5.", "A proton lies in a short hydrogen bond, which harmonic vibrations describe poorly.", "For comparison, the crystal was relaxed again and calculated wholly in PBEsol, without dispersion forces. Its volume there is 1.8% larger. Its gap on the k-mesh is then 2.83 eV. That gives a mean electronic permittivity of 2.72 and no firm static one, with the lowest vibration at 54i cm⁻¹. That relaxation, and any run in PBEsol with phonons or Berry phases, count in this record's times, but not in its values.", "The remaining notes are on the crystal's structure and ground state.", "The magnetic order is undecided, since the lowest states are too close to rank with confidence."]}, "run_times": {"this_property": ["r²SCAN+rVV10 finite-difference Γ-point phonons with their ground state (76 atoms, 15 k-points, spin-polarised): 32 min on 16 vCPUs (AMD EPYC).", "r²SCAN+rVV10 single point with Berry-phase polarisation, 115 runs (76 atoms, 48 k-points, spin-polarised): 41 s to 4.4 min each on 16 vCPUs, summing to 2.7 h.", "HSE06 single point (76 atoms, 6 k-points, spin-polarised): 3.3 min on 16 vCPUs (Intel Xeon).", "HSE06 DFPT permittivity and Born charges with their ground state (76 atoms, 6 k-points, further k-points of its own for the field's response, spin-polarised): 7.3 min on 32 vCPUs (AMD EPYC).", "PBEsol single point (76 atoms, 15 k-points, spin-polarised): 11 s on 16 vCPUs (AMD EPYC).", "PBEsol relaxation, 2 runs (76 atoms, spin-polarised): 42 s (15 k-points, 11 steps) and 61 s (48 k-points, 2 steps) on 16 vCPUs.", "PBEsol single point with band energies, 2 runs (76 atoms, 48 k-points, spin-polarised): 41 s (bands at 33 k-points) and 52 s (bands at 4 k-points) on 16 vCPUs.", "PBEsol DFPT Γ-point phonons, permittivity and Born charges with their ground state (76 atoms, 20 k-points, further k-points of its own for the field's response, spin-polarised): 12 min on 16 vCPUs (AMD EPYC).", "Together these used 61 vCPU-hours."]}}